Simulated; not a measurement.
{"formula": "LaCo2BP", "space_group": "I4mm", "property": "electric field gradients and quadrupole couplings", "method": {"name": "r²SCAN", "program": "dft", "known_error": "In our tests on 74 crystals, 83 quadrupole couplings of various elements lay typically 10% from the measured ones, and within 25% four times in five, though small ones can be far off."}, "notes": ["The gradients are for atoms at rest. Vzz is the tensor's principal value of largest size. A coupling is the size of eQVzz/h, for the isotope's tabulated quadrupole moment Q (Stone, IAEA, INDC(NDS)-0833, 2021).", "The remaining notes are on the crystal's structure and ground state.", "r²SCAN puts the magnetic metals Cr, Fe and Co too low in energy beside many of their compounds, so one that has been made can seem unstable, most of all where that element is among its competing phases."], "caution": "Some of these results are doubtful; see the notes after them.", "values": {"sites": {"La": {"Vzz_1e21_V_per_m2": -11.9, "asymmetry": 0.0, "isotope": "139La", "quadrupole_coupling_size_MHz": 59.5, "highest_NQR_line_MHz": 12.7}, "Co": {"Vzz_1e21_V_per_m2": 2.92, "asymmetry": 0.59, "isotope": "59Co", "quadrupole_coupling_size_MHz": 29.7, "highest_NQR_line_MHz": 6.12}, "B": {"Vzz_1e21_V_per_m2": 1.37, "asymmetry": 0.0, "Vzz_axis": "along c", "isotope": "11B", "quadrupole_coupling_size_MHz": 1.34, "highest_NQR_line_MHz": 0.67}, "P": {"Vzz_1e21_V_per_m2": -0.27, "asymmetry": 0.0}}}, "structure": {"cell": {"a": 3.646, "c": 10.89}, "sites": [["La", "2a", 0, 0, 0], ["Co", "4b", 0, 0.5, 0.2396], ["B", "2a", 0, 0, 0.6673], ["P", "2a", 0, 0, 0.3506]], "relaxed_in": "r²SCAN", "starting_structure": "a calculated one from the Open Quantum Materials Database"}, "ground_state": {"method": "r²SCAN", "program": "dft", "energy_above_hull_meV_per_atom": 131, "magnetic_order": "none"}, "notes_on_the_results": {"notes": ["By Löwdin's projections, B's p orbital along the axis of Vzz holds 0.76 electrons, and the two across it 0.92 each on average. These counts move charge from anions to cations, so they compare only between sites with like neighbours, and to about 0.03 electron. In our tests an imbalance of under 0.2 electron followed the gradient poorly.", "At La, Co and P, a coarser mesh of k-points may change the gradient by up to a quarter, or by 0.04 × 10²¹ V/m² where it is small."]}, "run_times": {"this_property": ["r²SCAN single point with electric field gradients (5 atoms, 6,561 k-points): 13 s on 16 vCPUs (AMD EPYC).", "r²SCAN single point with electric field gradients (5 atoms, 2,700 k-points): 25 s on 4 vCPUs (AMD EPYC).", "r²SCAN single point (5 atoms, 1,200 k-points): 16 s on 4 vCPUs (AMD EPYC).", "Together these used 6.2 vCPU-minutes."]}}